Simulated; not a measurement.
{"formula": "Y2FeSi", "space_group": "Amm2", "property": "electric field gradients and quadrupole couplings", "method": {"name": "r²SCAN", "program": "dft", "known_error": "In our tests on 74 crystals, none a known magnet or with a U, 83 quadrupole couplings lay typically 10% from the measured ones, but small ones can be far off, and in four salts with nearly degenerate d orbitals Fe's Mössbauer splittings were mostly 1.6 to 3 times too large."}, "notes": ["The gradients are for atoms at rest. Vzz is the tensor's principal value of largest size. A site's number counts its element's sites in the structure's order.", "The gradients are those of the magnetic state, whose order, uneven filling of the orbitals or slight distortion can give a site a gradient or an asymmetry that the structure's symmetry forbids. Where it makes a site's atoms differ, the largest is given.", "The remaining notes are on the crystal's structure and ground state.", "r²SCAN puts the magnetic metals Cr, Fe and Co too low in energy beside many of their compounds, so one that has been made can seem unstable, most of all where that element is among its competing phases.", "r²SCAN can give a metal moments that are too large, or that the real one lacks, and can choose the wrong order."], "caution": "Some of these results are doubtful; see the notes after them.", "values": {"sites": {"Y1": {"Vzz_1e21_V_per_m2": -1.59, "asymmetry": 0.76}, "Y2": {"Vzz_1e21_V_per_m2": 0.89, "asymmetry": 0.96}, "Fe": {"Vzz_1e21_V_per_m2": -3.85, "asymmetry": 0.62, "Vzz_axis": "along c"}, "Si": {"Vzz_1e21_V_per_m2": 1.11, "asymmetry": 0.86}}}, "structure": {"cell": {"a": 4.071, "b": 4.027, "c": 10.883}, "sites": [["Y", "2a", 0, 0, 0], ["Y", "2b", 0.5, 0, 0.2854], ["Fe", "2a", 0, 0, 0.7037], ["Si", "2b", 0.5, 0, 0.5761]], "relaxed_in": "r²SCAN", "starting_structure": "a calculated one from the Alexandria database"}, "ground_state": {"method": "r²SCAN", "program": "dft", "energy_above_hull_meV_per_atom": 100, "magnetic_order": "ferromagnetic"}, "notes_on_the_results": {"notes": ["By Löwdin's projections, Fe's d orbitals hold 6.66 electrons, and dxy + dx²−y² − (dxz + dyz)/2 − dz² is −0.02, with z along the axis of Vzz. These counts move charge from anions to cations, so they compare only between sites with like neighbours, and to about 0.03 electron. A positive imbalance makes Vzz more positive, but uneven p orbitals, which aren't counted, often outweigh it.", "At Y1, Y2 and Si, a coarser mesh of k-points may change the gradient by up to a quarter, or by 0.04 × 10²¹ V/m² where it is small.", "Where the asymmetry is near 1, Vzz's sign and axis say little."]}, "run_times": {"this_property": ["r²SCAN single point with electric field gradients, 2 runs (4 atoms, spin-polarised): 40 s (4,500 k-points) and 1.7 min (11,760 k-points) on 16 vCPUs (AMD EPYC).", "r²SCAN single point (4 atoms, 2,304 k-points, spin-polarised): 36 s on 16 vCPUs (AMD EPYC).", "Together these used 47 vCPU-minutes."]}}